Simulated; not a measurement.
{"formula": "C18H14F4I2N2S2", "space_group": "P-1", "property": "electric field gradients and quadrupole couplings", "method": {"name": "r²SCAN+rVV10", "program": "dft", "known_error": "In our tests on 74 crystals, 83 quadrupole couplings of various elements lay typically 10% from the measured ones, and within 25% four times in five, though small ones can be far off."}, "notes": ["The gradients are for atoms at rest. Vzz is the tensor's principal value of largest size. A coupling is the size of eQVzz/h, for the isotope's tabulated quadrupole moment Q (Stone, IAEA, INDC(NDS)-0833, 2021). A site's number counts its element's sites in the structure's order.", "Spin–orbit coupling is left out, which can move the gradients at and beside I. In our tests it moved some heavy elements' by next to nothing, and Bi's in Bi₂Se₃ by over half.", "Our tests had no ²H, and no ¹⁴N in a molecule. Where water or a CH₃, NH₃ or NH₄ group turns, a measured coupling is an average, and can be far smaller.", "The remaining notes are on the crystal's structure and ground state.", "In a crystal of molecules, the gap in r²SCAN+rVV10 was typically 35 to 45% narrower than by G₀W₀ in our tests."], "caution": "Some of these results are doubtful; see the notes after them.", "structure": {"cell": {"a": 6.742, "b": 7.607, "c": 10.502, "alpha": 80.87, "beta": 79.14, "gamma": 86.14}, "sites": [["C", "2i", 0.1032, 0.4766, 0.4597], ["C", "2i", 0.1931, 0.1653, 0.1777], ["C", "2i", 0.2345, 0.0859, 0.0549], ["C", "2i", 0.2869, 0.8802, 0.9229], ["C", "2i", 0.2927, 0.033, 0.8263], ["C", "2i", 0.3125, 0.7111, 0.885], ["C", "2i", 0.3229, 0.019, 0.6933], ["C", "2i", 0.3424, 0.6973, 0.7528], ["C", "2i", 0.3473, 0.8495, 0.6577], ["H", "2i", 0.0436, 0.1294, 0.2328], ["H", "2i", 0.198, 0.31, 0.1584], ["H", "2i", 0.3035, 0.1138, 0.2395], ["H", "2i", 0.3087, 0.594, 0.9592], ["H", "2i", 0.3244, 0.1366, 0.62], ["H", "2i", 0.3678, 0.8348, 0.555], ["H", "2i", 0.3622, 0.5669, 0.7223], ["N", "2i", 0.2545, 0.9158, 0.05], ["S", "2i", 0.255, 0.2205, 0.9029], ["I", "2i", 0.1815, 0.6695, 0.2818], ["F", "2i", 0.0981, 0.3121, 0.4283], ["F", "2i", 0.2465, 0.4712, 0.535]], "relaxed_in": "r²SCAN+rVV10", "starting_structure": "a measured one from the Crystallography Open Database"}, "values": {"sites": {"C1": {"Vzz_1e21_V_per_m2": 3.4, "asymmetry": 0.92}, "C2": {"Vzz_1e21_V_per_m2": 1.27, "asymmetry": 0.01}, "C3": {"Vzz_1e21_V_per_m2": -2.83, "asymmetry": 0.5}, "C4": {"Vzz_1e21_V_per_m2": -2.22, "asymmetry": 0.46}, "C5": {"Vzz_1e21_V_per_m2": -2.36, "asymmetry": 0.15}, "C6": {"Vzz_1e21_V_per_m2": 2.49, "asymmetry": 0.31}, "C7": {"Vzz_1e21_V_per_m2": 2.54, "asymmetry": 0.29}, "C8": {"Vzz_1e21_V_per_m2": 2.93, "asymmetry": 0.03}, "C9": {"Vzz_1e21_V_per_m2": 2.66, "asymmetry": 0.07}, "H1": {"Vzz_1e21_V_per_m2": 2.76, "asymmetry": 0.03, "isotope": "2H", "quadrupole_coupling_size_MHz": 0.191, "highest_NQR_line_MHz": 0.145}, "H2": {"Vzz_1e21_V_per_m2": 2.81, "asymmetry": 0.06, "isotope": "2H", "quadrupole_coupling_size_MHz": 0.194, "highest_NQR_line_MHz": 0.149}, "H3": {"Vzz_1e21_V_per_m2": 2.77, "asymmetry": 0.03, "isotope": "2H", "quadrupole_coupling_size_MHz": 0.192, "highest_NQR_line_MHz": 0.145}, "H4": {"Vzz_1e21_V_per_m2": 2.9, "asymmetry": 0.06, "isotope": "2H", "quadrupole_coupling_size_MHz": 0.2, "highest_NQR_line_MHz": 0.153}, "H5": {"Vzz_1e21_V_per_m2": 2.89, "asymmetry": 0.07, "isotope": "2H", "quadrupole_coupling_size_MHz": 0.2, "highest_NQR_line_MHz": 0.153}, "H6": {"Vzz_1e21_V_per_m2": 2.88, "asymmetry": 0.06, "isotope": "2H", "quadrupole_coupling_size_MHz": 0.199, "highest_NQR_line_MHz": 0.153}, "H7": {"Vzz_1e21_V_per_m2": 2.91, "asymmetry": 0.06, "isotope": "2H", "quadrupole_coupling_size_MHz": 0.201, "highest_NQR_line_MHz": 0.154}, "N": {"Vzz_1e21_V_per_m2": -6.33, "asymmetry": 0.2, "isotope": "14N", "quadrupole_coupling_size_MHz": 3.13, "highest_NQR_line_MHz": 2.51}, "S": {"Vzz_1e21_V_per_m2": 16.4, "asymmetry": 0.73, "isotope": "33S", "quadrupole_coupling_size_MHz": 27.5, "highest_NQR_line_MHz": 14.9}, "I": {"Vzz_1e21_V_per_m2": 125, "asymmetry": 0.01, "Vzz_axis": "towards a neighbouring C", "isotope": "127I", "quadrupole_coupling_size_MHz": 2083, "highest_NQR_line_MHz": 625}, "F1": {"Vzz_1e21_V_per_m2": 27.8, "asymmetry": 0.05}, "F2": {"Vzz_1e21_V_per_m2": 27.7, "asymmetry": 0.05}}}, "ground_state": {"method": "r²SCAN+rVV10", "program": "dft", "energy_above_hull_meV_per_atom": 279, "magnetic_order": "none"}, "notes_on_the_results": {"notes": ["By Löwdin's projections, I's p orbital along the axis of Vzz holds 1.03 electrons, and the two across it 1.94 each on average. These counts move charge from anions to cations, so they compare only between sites with like neighbours, and to about 0.03 electron. In our tests such counts followed large changes of a gradient, but not always those of about 10%.", "Where the asymmetry is near 1, Vzz's sign and axis say little."]}, "run_times": {"this_property": ["r²SCAN+rVV10 single point with electric field gradients (42 atoms, 84 k-points): 23 s on 16 vCPUs (AMD EPYC).", "r²SCAN+rVV10 single point (42 atoms, 84 k-points): 35 s on 16 vCPUs (AMD EPYC).", "Together these used 15 vCPU-minutes."]}}